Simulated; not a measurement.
{"formula": "Ca2Mg3Au2Ga", "space_group": "Cm", "property": "relaxed structure and formation energy", "method": {"name": "r²SCAN", "program": "our DFT code", "known_error": "On alloys and other crystals with few anions or none in our tests, it missed measured formation enthalpies by 0.05 eV per atom and volumes by 1.5% on average. Its competing phases and elements may have used any of our builds. Put on one zero, their energies agreed within 0.13 meV per atom in nine of ten, but about one magnetic run in fifty ended in another state."}, "notes": ["A learned potential took the relaxation's first steps, and DFT finished it. No distortion of lower symmetry was looked for, except any that an order of spins or orbitals brings, so the crystal may be unstable against one.", "The values with spin–orbit coupling rest on a further run, with no atom moved. All the others leave it out. In our tests on six compounds, our DFT code and VASP differed by 0.01 eV per atom on average in the coupling's effect on the formation energy.", "The hull is built from a list of measured and predicted phases of these elements, in the same method. Most of those were relaxed by a learned potential and then loosely by DFT, which in a few left the potential's cell as it was.", "In our tests the cohesive energies of 22 transition metals missed by 0.4 eV per atom on average, and a compound carries its elements' errors in proportion.", "The states at the Fermi level are averaged over about 0.1 eV.", "A label such as Ca1 counts that element's sites, in the structure's order.", "The formation energy is relative to fcc Ca, hcp Mg, fcc Au and α-Ga.", "Our list of phases has no other structure of this formula, so none was compared."], "structure": {"cell": {"a": 10.517, "b": 4.326, "c": 7.986, "beta": 91.17}, "sites": [["Ca", "2a", 0, 0, 0], ["Ca", "2a", 0.1205, 0, 0.5256], ["Mg", "2a", 0.4062, 0, 0.3152], ["Mg", "2a", 0.4073, 0, 0.707], ["Mg", "2a", 0.713, 0, 0.2001], ["Au", "2a", 0.2843, 0, 0.0036], ["Au", "2a", 0.8317, 0, 0.5169], ["Ga", "2a", 0.7045, 0, 0.816]], "relaxed_in": "r²SCAN", "before_relaxation": {"source": "a calculated one from the Open Quantum Materials Database", "space_group": "Cm", "cell": {"a": 10.524, "b": 4.392, "c": 7.97, "beta": 91.38}, "sites": [["Ca", "2a", 0, 0, 0], ["Ca", "2a", 0.1272, 0, 0.5237], ["Mg", "2a", 0.4119, 0, 0.3124], ["Mg", "2a", 0.4169, 0, 0.7044], ["Mg", "2a", 0.7132, 0, 0.1981], ["Au", "2a", 0.2862, 0, 0.0001], ["Au", "2a", 0.8376, 0, 0.5135], ["Ga", "2a", 0.7041, 0, 0.8128]]}}, "values": {"formation_energy_eV_per_atom": -0.554, "energy_above_hull_meV_per_atom": 52, "cohesive_energy_eV_per_atom": 2.93, "band_gap_eV": 0.0, "states_at_fermi_level_per_eV_per_atom": 0.47, "unenhanced_sommerfeld_coefficient_mJ_per_K2_per_mol_of_atoms": 1.12, "density_g_per_cm3": 5.64, "volume_Å3_per_atom": 22.71, "magnetic_order": "none", "formation_energy_with_spin_orbit_eV_per_atom": -0.571, "band_gap_with_spin_orbit_eV": 0.0, "states_at_fermi_level_with_spin_orbit_per_eV_per_atom": 0.46, "dimensions_of_bonding": 3, "is_polar": true, "nearest_neighbours_Å": {"Mg–Au": 2.72, "Au–Ga": 2.75, "Ca–Au": 2.99}, "neighbours": {"Ca1": "3 Au (1 at 2.99 and 2 at 3.14 Å), 7 Mg (2 at 3.32, 1 at 3.44 and 4 at 3.48 Å) and 3 Ga (2 at 3.40 and 1 at 3.41 Å)", "Ca2": "3 Au (1 at 3.04 and 2 at 3.10 Å), 2 Ga at 3.28 Å and 8 Mg at 3.32 to 3.53 Å", "Mg1": "3 Au (1 at 2.78 and 2 at 2.82 Å), 4 Mg (2 at 3.09, 1 at 3.13 and 1 at 3.37 Å) and 5 Ca (1 at 3.47, 2 at 3.48 and 2 at 3.53 Å)", "Mg2": "3 Au (1 at 2.72 and 2 at 2.75 Å), 1 Mg at 3.13 Å, 3 Ga (2 at 3.17 and 1 at 3.23 Å) and 5 Ca (3 at 3.32 and 2 at 3.46 Å)", "Mg3": "3 Au (2 at 2.78 and 1 at 2.80 Å), 1 Ga at 3.07 Å, 3 Mg (2 at 3.09 and 1 at 3.37 Å) and 5 Ca (1 at 3.44, 2 at 3.48 and 2 at 3.53 Å)", "Au1": "4 Mg (1 at 2.72 and 3 at 2.78 Å), 2 Ga at 2.75 Å and 3 Ca (1 at 2.99 and 2 at 3.14 Å)", "Au2": "5 Mg (2 at 2.75, 1 at 2.80 and 2 at 2.82 Å), 1 Ga at 2.76 Å and 3 Ca (1 at 3.04 and 2 at 3.10 Å)", "Ga": "3 Au (2 at 2.75 and 1 at 2.76 Å), 4 Mg (1 at 3.07, 2 at 3.17 and 1 at 3.23 Å) and 5 Ca (2 at 3.28, 2 at 3.40 and 1 at 3.41 Å)"}, "lowest_mixture_of_other_formulas": [{"formula": "CaMgAu", "space_group": "Pnma", "share_of_atoms": 0.562, "formation_energy_eV_per_atom": -0.685, "structure_is_from": "OQMD"}, {"formula": "Mg3Au", "space_group": "P6_3cm", "share_of_atoms": 0.25, "formation_energy_eV_per_atom": -0.434, "structure_is_from": "the Materials Project"}, {"formula": "CaGa2", "space_group": "P6_3/mmc", "share_of_atoms": 0.188, "formation_energy_eV_per_atom": -0.601, "structure_is_from": "the Materials Project"}], "energy_above_that_mixture_meV_per_atom": 52}, "notes_on_the_results": {"notes": ["No moments survive from a start with parallel spins."]}, "run_times": {"relaxation_and_ground_state": ["The learned potential PET-MAD, first guess at the structure, which DFT may not use (8 atoms): 9 s on 4 vCPUs (AMD EPYC).", "Our DFT code, r²SCAN single point, 3 runs (8 atoms): from 18 s (200 k-points, light settings) to 38 s (200 k-points, spin-polarised, light settings) on 4 vCPUs (AMD EPYC), summing to 79 s.", "Our DFT code, r²SCAN single point (8 atoms, 540 k-points): 16 s on 16 vCPUs (AMD EPYC).", "Our DFT code, r²SCAN relaxation, 2 runs (8 atoms): 21 s (240 k-points, 5 steps) and 46 s (540 k-points, 8 steps) on 16 vCPUs (AMD EPYC).", "Our DFT code, r²SCAN single point with band energies (8 atoms, 240 k-points, bands at 377 k-points): 19 s on 16 vCPUs (AMD EPYC).", "Our DFT code, r²SCAN single point with density of states (8 atoms, 108 k-points, 864-point k-mesh for the density of states): 23 s on 16 vCPUs (AMD EPYC).", "Our DFT code, r²SCAN+SOC single point with density of states (8 atoms, 108 k-points, 864-point k-mesh for the density of states): 49 s on 16 vCPUs (AMD EPYC).", "Together these used 52 vCPU-minutes."]}}